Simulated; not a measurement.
{"formula": "CsSCN", "space_group": "Pnma", "property": "the elastic constants, and the bulk, shear and Young's moduli", "method": {"name": "small strains, starting from the crystal as relaxed in AM05", "program": "VASP 6.6.1", "run_in": "AM05", "as_run": ["VASP strained the relaxed crystal, in AM05."], "by_quantity": ["elastic constant C₁₁, elastic constant C₁₂, elastic constant C₁₃, elastic constant C₃₃, elastic constant C₄₄, elastic constant C₆₆: AM05; from a calculation that gave no moduli"], "in_general": "The cell is strained slightly along each independent direction, its atoms are relaxed, and the elastic constants are read from the stresses, in the ground state's own method and magnetic order. The moduli are Hill's means for a dense polycrystal at 0 K. They say how a perfect crystal gives at first, and nothing of when it yields or breaks. Our DFT code, VASP or ABINIT gives the forces and stresses, and our own scripts fit the constants to them. Outside our DFT code they also relax the atoms, and they correct VASP's stress for its cutoff."}, "notes": ["VASP strained the relaxed crystal, in AM05."], "values": {"bulk_modulus_in_GPa": null, "shear_modulus_in_GPa": null, "Young's_modulus_in_GPa": null}, "structure": {"cell": {"a": 8.173, "b": 6.585, "c": 8.455}, "sites": [["Cs", "4c", 0.1903, 0.25, 0.0967], ["C", "4c", 0.1933, 0.25, 0.5512], ["N", "4c", 0.3044, 0.25, 0.4604], ["S", "4c", 0.0426, 0.25, 0.6779]], "relaxed_in": "AM05", "starting_structure": "a calculated one from the Materials Project"}, "notes_on_the_results": {"notes": ["Elastic constants in GPa (atoms relaxed under strains of about 1%, x along a and y in the plane of a and b): C₁₁ = 14.9, C₁₂ = 1.7, C₁₃ = 7.9, C₂₂ = 7.5, C₂₃ = −1.1, C₃₃ = 15.5, C₄₄ = 0.0, C₅₅ = 5.0, C₆₆ = 1.2.", "No moduli are given, since the strain ε₄ costs too little to tell whether the crystal is mechanically stable."]}, "run_times": {"this_calculation": ["The learned potential PET-OMat, finite-difference Hessian to precondition DFT's relaxation, 7 runs (16 atoms): 9 to 11 s each on 4 vCPUs (Intel Xeon), summing to 70 s.", "VASP, AM05 relaxation in a fixed cell for the elastic constants, 7 runs (16 atoms, 54 k-points): from 2.0 min (3 steps) to 6.0 min (5 steps) on 32 vCPUs, summing to 26 min.", "Together these used 14 vCPU-hours."]}}